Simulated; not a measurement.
{"property": "core-level binding energies and their shifts (XPS)", "surface": "Ru(0001), with a quarter layer of O in hcp hollows (2×2)", "species": "O2 (oxygen), adsorbed whole. 1 of its O is bonded to 1 Ru of the surface; 1 of its O is bonded to 2 Ru of the surface.", "structure_from": "r²SCAN+rVV10 in our DFT code relaxed it, after a search with a learned potential. It's the lowest structure found in which the adsorbate stays whole, but the search also met a lower product of a reaction. In that functional it lies at -2.06 eV from the clean slab and the free adsorbate.", "series": ["Core levels after adsorption of light diatomic gases on Ru(0001), with a quarter layer of O in hcp hollows (2×2), changing the molecule", "Core levels after adsorption of oxidants on Ru(0001), with a quarter layer of O in hcp hollows (2×2), changing the oxidant", "Core levels after adsorption of O2 on metals with adsorbed O, changing the metal, with its usual cover of O", "Core levels after adsorption of O2 on the metals, nitrides and oxides that meet in selective deposition, changing the surface", "Core levels after adsorption of O2 on Ru(0001), changing how the surface is ended"], "slab": "The slab was cut from the bulk crystal, with 4 atomic layers. The lowest 2 are held at the bulk's places. Here its cell has 64 Ru and 6 O in all, on 1.01 nm², which makes 0.99 of the added species per nm².", "definition": "A binding energy is the energy that takes one electron out of that atom's core shell, with the other electrons relaxed and the nuclei held, as in the main line of an X-ray photoelectron spectrum (XPS). It counts from the Fermi level. For a shift from a gas, the clean face's work function is added. A shift is this line less the other, so that a positive one is a higher binding energy. Its initial-state part is the change in the depth of the shell's Kohn–Sham level without a hole, and its final-state part is the rest, which is negative where the hole is better screened. Satellites, multiplets and vibrations are left out.", "method": "Plane-wave PAW DFT in VASP 6.6.1, in r²SCAN, RPBE and PBEsol, all on that one structure, with a cutoff of 450 eV, real-space projectors, Gaussian smearing of 0.15 eV, a shifted 3×3 mesh, and the Coulomb kernel cut off across the vacuum. The PAW files are Ru and O. Each energy is the difference of two self-consistent total energies, with and without the hole (ΔSCF). The hole is spherical and has no spin, and the rest of the core is frozen. The runs have no spin. The electron goes to the Fermi level. Our own classical correction, for a charge and its mirror image with the calculated dipole, takes out the repulsion of the hole's periodic images. Charges are Bader's, from critic2, and count the hole's own. They're only a rough guide to a shift, since a hole makes its atom's basin swell, and the border between two atoms of one element moves easily. So a species' gain of Bader electrons overstates what the hole draws from the slab, most of all where its atom is bonded to the surface. A bond here is a distance within about 0.4 Å of the sum of two covalent radii.", "scale": "The calculation gives only differences, so each functional is made to match one measured line of each element, which no shift depends on: O 1s at 539.9 eV in H2O gas (as given by Ozaki et al., 2016); Ru 3d5/2 at 280 eV from the Fermi level in ruthenium (as given by the X-Ray Data Booklet).", "known_errors": "Our lab check was on faces of metals, clean and with atoms or small molecules. r²SCAN missed 19 measured shifts of the substrate's own top atoms by 0.07 eV on average, or 20% of their mean size (RPBE by 0.06 eV and PBEsol by 0.06 eV), and by 0.1 at most, and had the right sign in 15 of the 15 of 0.2 eV or more. It missed 34 binding energies by 0.20 eV on average, or 0.05% (RPBE by 0.26 eV and PBEsol by 0.27 eV), and by 0.7 at most. In a change of those from one species or surface to another it missed by 0.29 eV, or 23% of the changes' mean size. That met our own marks. On the molecules by which we chose the PAW files, r²SCAN's shifts differed on average from those of all-electron PySCF, whose whole core relaxes, by 0.03 eV for O (2%; 8 molecules; 0.05 eV in the final-state part alone) and 0.34 eV for Ru (5%; 3 molecules; 0.07 eV in the final-state part alone). In tests on Al, Cu or Ru, a line moved by 0.02 eV on average and 0.07 at most with the holes twice as far apart, at the same coverage (6 holes, in PBEsol); by 0.01 eV on average and 0.02 at most with a finer k-mesh (6 holes, in PBEsol); by 0.04 eV on average and 0.14 at most with a cutoff of 600 eV and exact projectors (6 holes, in r²SCAN). At the top of a tall species the holes' distance moved one by 0.11 eV. No thicker slab of a metal was tested. No shift of a surface species from a free molecule was checked against measurements, and such a one also has the error of the face's vacuum level. The lines are for this coverage, and include the field of the species in the other cells. In three PBEsol tests outside metals, a quarter of the coverage moved a line by 0.14 to 0.37 eV, or 14 to 27% of the species' change to the vacuum level. A line also depends on its structure: bonds 0.02 Å shorter moved one molecule's Hf 4f by 0.22 eV.", "substrate": {"about": "Its own lines are of a hole in a supercell of 96 atoms of the bulk crystal, at the slab's calculated lattice. The scales' crystals have lattices of their own, so even a pure metal's line can differ a little from the one that sets its scale.", "binding_energy_eV": {"Ru 3d5/2": {"r²SCAN": 279.99, "RPBE": 280.0, "PBEsol": 279.99}}, "clean_face's_work_function_eV": {"r²SCAN": 5.21, "RPBE": 5.02, "PBEsol": 5.3}, "work_function_with_the_species_in_r²SCAN_eV": 5.58}, "lines": [{"line": "O 1s", "atom": "O1", "which_is": "O in O2, bonded to O, and to 2 Ru of the surface", "atoms_like_it_with_itself": 1, "bond_lengths_ang": {"O": [1.44], "surface Ru": [2.09, 2.1]}, "height_over_the_clean_face's_outermost_heavy_atom_ang": 0.5, "binding_energy_eV": {"r²SCAN": 531.12, "RPBE": 531.24, "PBEsol": 531.45}, "shifts": [{"from": "free H2O's O bonded to 2 H", "eV": {"r²SCAN": -3.56, "RPBE": -3.64, "PBEsol": -3.15}, "initial-state_part_in_r²SCAN_eV": 2.84, "final-state_part_in_r²SCAN_eV": -6.4}], "in_r²SCAN": {"bader_charge_without_and_with_the_hole_e": [-0.43, -0.35], "species'_gain_of_bader_electrons_with_the_hole": 0.85, "correction_for_the_hole's_images_already_included_eV": 0.0}}, {"line": "O 1s", "atom": "O2", "which_is": "O in O2, bonded to O, and to Ru of the surface", "atoms_like_it_with_itself": 1, "bond_lengths_ang": {"O": [1.44], "surface Ru": [1.97]}, "height_over_the_clean_face's_outermost_heavy_atom_ang": 0.7, "binding_energy_eV": {"r²SCAN": 530.36, "RPBE": 530.44, "PBEsol": 530.62}, "shifts": [{"from": "free H2O's O bonded to 2 H", "eV": {"r²SCAN": -4.33, "RPBE": -4.44, "PBEsol": -3.98}, "initial-state_part_in_r²SCAN_eV": 1.97, "final-state_part_in_r²SCAN_eV": -6.3}], "in_r²SCAN": {"bader_charge_without_and_with_the_hole_e": [-0.4, -0.32], "species'_gain_of_bader_electrons_with_the_hole": 0.83, "correction_for_the_hole's_images_already_included_eV": 0.0}}, {"line": "Ru 3d5/2", "atom": "Ru3", "which_is": "surface Ru bonded to O and 9 Ru, and to O of the species", "atoms_like_it_with_itself": 2, "bond_lengths_ang": {"O": [2.03], "Ru": "2.55 to 2.87", "species O": [2.09]}, "height_over_the_clean_face's_outermost_heavy_atom_ang": -1.1, "binding_energy_eV": {"r²SCAN": 280.25, "RPBE": 280.23, "PBEsol": 280.23}, "shifts": [{"from": "the substrate's own line", "eV": {"r²SCAN": 0.26, "RPBE": 0.23, "PBEsol": 0.24}, "initial-state_part_in_r²SCAN_eV": 0.29, "final-state_part_in_r²SCAN_eV": -0.03}], "in_r²SCAN": {"bader_charge_without_and_with_the_hole_e": [0.41, 0.09], "correction_for_the_hole's_images_already_included_eV": 0.0}}, {"line": "Ru 3d5/2", "atom": "Ru4", "which_is": "surface Ru bonded to 9 Ru, and to O of the species", "atoms_like_it_with_itself": 1, "bond_lengths_ang": {"Ru": "2.58 to 2.72", "species O": [1.97]}, "height_over_the_clean_face's_outermost_heavy_atom_ang": -1.2, "binding_energy_eV": {"r²SCAN": 279.79, "RPBE": 279.81, "PBEsol": 279.83}, "shifts": [{"from": "the substrate's own line", "eV": {"r²SCAN": -0.2, "RPBE": -0.18, "PBEsol": -0.17}, "initial-state_part_in_r²SCAN_eV": -0.16, "final-state_part_in_r²SCAN_eV": -0.04}], "in_r²SCAN": {"bader_charge_without_and_with_the_hole_e": [0.26, -0.06], "correction_for_the_hole's_images_already_included_eV": 0.0}}], "agreement_of_the_functionals": {"shifts_whose_sign_they_agree_on": 4, "shifts_whose_sign_they_disagree_on": 0, "their_mean_span": "0.25 eV, or 12% of the shifts' mean size"}, "clean_face's_top_atoms'_binding_energies_in_r²SCAN_eV": ["O bonded to 3 Ru, 0.0 Å deep: 530.12", "Ru bonded to O and 9 Ru, 1.1 Å deep: 280.10", "Ru bonded to 9 Ru, 1.2 Å deep: 279.49", "Ru bonded to 12 Ru, 3.2 Å deep: 280.20"], "structure": {"about": "In Å, with z along the outward normal. The atoms with lines are numbered, and the rest of the species and the slab's nearest atoms follow.", "cell_ang": [[10.788, 0.0, 0.0], [-5.394, 9.343, 0.0], [0.0, 0.0, 19.0]], "atoms": ["O1 0.00 0.00 0.00", "O2 -1.25 -0.71 0.14", "Ru3 0.93 -0.93 -1.62", "Ru4 -1.76 -1.01 -1.73", "O 0.93 -2.65 -0.55", "Ru -0.34 1.28 -1.62", "Ru -1.77 -2.59 -3.77", "Ru -3.14 -0.24 -3.77", "Ru -0.40 -0.23 -3.79", "Ru 2.24 1.30 -1.71", "Ru 2.25 -0.24 -3.77", "Ru 3.62 -1.02 -1.77", "Ru -3.04 -3.41 -1.68", "Ru -0.50 -3.42 -1.69", "Ru -4.48 -0.93 -1.68", "Ru -3.22 1.28 -1.69", "Ru 0.93 -2.58 -3.82", "Ru 2.36 -3.40 -1.68", "O -1.84 2.13 -0.55", "O -4.47 -2.58 -0.55"]}, "run_times": ["the ground state of a slab in VASP, in PBEsol and then RPBE and then r²SCAN (70 atoms): 1,374 s on 16 vCPUs (AMD EPYC).", "a core hole of a slab in VASP, in PBEsol and then RPBE and then r²SCAN, 4 runs (70 atoms): 1,099 to 1,775 s each on 16 vCPUs (AMD EPYC)."]}